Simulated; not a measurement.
{"formula": "Ag6SnF12", "space_group": "R-3", "property": "magnetic ground state among collinear orders", "method": {"name": "r²SCAN", "program": "dft", "known_error": "On oxides and halides that come out as metals without a U in our tests, it told rightly whether a magnet has a net moment or is an antiferromagnet in 25 of 44, and gave moments to 32 of 38 that have no magnetic order. Its competing phases and elements may have used one too. Put on one zero, their energies agreed within 0.13 meV per atom in nine of ten, but about one magnetic run in fifty ended in another state."}, "notes": ["The moments are spins alone, and a site's is that within a sphere whose radius is about 0.4 of its atom's shortest bond.", "A label such as F1 counts that element's sites, in the structure's order.", "The values with spin–orbit coupling rest on a further run, with no atom moved and the spins started along c. All the others leave it out.", "Without a U, r²SCAN can turn an insulating oxide or halide with moments into a metal.", "r²SCAN can give a metal moments that are too large, or that the real one lacks, and can choose the wrong order."], "caution": "Some of these results are doubtful; see the notes after them.", "values": {"magnetic_order": "ferromagnetic", "kind_of_order_is_decided_in_this_method": true, "net_moment_μB_per_formula_unit": 2.0, "magnetisation_T": 0.081, "site_moments_μB": {"Ag": 0.22, "F1": 0.09}, "spin_polarisation_at_fermi_level_percent": -100, "whole_band_gap_of_the_insulating_spin_eV": 1.9, "with_spin_orbit": {"sizes_of_spin_moments_μB": {"Ag": 0.21}, "net_spin_moment_μB_per_formula_unit": 1.94}, "without_it_on_the_same_k_points": {"sizes_of_spin_moments_μB": {"Ag": 0.22}, "net_spin_moment_μB_per_formula_unit": 2.0}, "list_of_orders": [{"order": "parallel spins", "energy_meV_per_magnetic_atom": 0}, {"order": "spins opposed in none of the Ag–Ag pairs at 3.65 Å and all at 3.68 Å", "energy_meV_per_magnetic_atom": 4.1}, {"order": "spins opposed in all of the Ag–Ag pairs at 3.65 Å and 1/3 at 3.68 Å", "energy_meV_per_magnetic_atom": 10.7}, {"order": "spins opposed in 2/3 of the Ag–Ag pairs at 3.65 Å and 1/3 at 3.68 Å", "energy_meV_per_magnetic_atom": 11.2}]}, "structure": {"cell": {"a": 10.101, "c": 9.754}, "sites": [["Ag", "18f", 0.0389, 0.2474, 0.6463], ["Sn", "3a", 0, 0, 0], ["F", "18f", 0.0194, 0.2312, 0.3974], ["F", "18f", 0.0547, 0.1826, 0.8866]], "relaxed_in": "r²SCAN", "starting_structure": "a calculated one from the Open Quantum Materials Database"}, "ground_state": {"method": "r²SCAN", "program": "dft", "energy_above_hull_meV_per_atom": 5}, "notes_on_the_results": {"notes": ["By their coarse meshes of k-points, the list's energies can be several meV off.", "The polarisation is averaged over about 0.1 eV, and is negative since it favours the minority spin.", "This is the lowest state found from 12 collinear starts. The list's distances and energies, per Ag, are from rougher runs with fewer k-points, on the structure relaxed from parallel spins. With the full k-points, and relaxed only where that promised a gain, the best other state lies 4.1 meV per Ag higher. The list leaves out further states, from +11.3 up.", "The ground state's Fermi level lies about 0.3 eV below a gap of about 1.3 eV, with 2 holes between them for every 19 atoms. It is a half-metal, with its gap in the majority spin."]}}